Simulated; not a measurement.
{"formula": "HfRhCuZn", "space_group": "I-4m2", "property": "orbital make-up of the electronic states", "method": {"name": "r²SCAN, with Löwdin's projections of the states", "program": "our DFT code", "known_error": "In our tests on 61 crystals, our DFT code and VASP agreed within 0.05 eV on a centre and 1 point on a share nine times in ten, but another choice of orbitals often changes a share by 10 to 60% of itself, and typically moves a centre by 0.1 eV, or by 0.3 for an early metal's d and 0.7 for a metal's p."}, "notes": ["Our DFT code projects the states on free atoms' orbitals, made orthogonal by Löwdin's method, and our own script averages over energy, so counts and shares are approximate.", "A shell's centre is the mean energy of the middle 80% of its filled states, over all its element's atoms, and its marks are the means around their 10% and 90% points. Its count includes its share of the bonds, so a formally empty shell has one too.", "In our tests against measurement (in arXiv:1505.05245 and arXiv:2007.11150), r²SCAN put the d states of Zn and Cd 1.6 to 3.2 eV too high.", "Energies are from the Fermi level, and states are counted down to −12 eV, or −17 for Hf 5d and Zn 3d. A shell may have gaps between its marks, so its centre is a mean and needn't be a level. Weight in a distant band can pull a mark far out, and the centre too.", "Densities of states are of both spins, and are converged to about 5%, except beside narrow peaks and in dips. Those at the Fermi level are averaged over about 0.1 eV, so beside a steep edge they take in its tail.", "The rest of the states lies in shells that aren't named, such as most elements' outer s, or in no orbital, as between the atoms. Most metals' empty p shells aren't projected on, so their neighbours' counts and shares take in part of that weight.", "These states are calculated without spin–orbit coupling, which would split Hf 5d."], "structure": {"cell": {"a": 3.971, "c": 7.522}, "sites": [["Hf", "2a", 0, 0, 0], ["Rh", "2c", 0, 0.5, 0.25], ["Cu", "2d", 0, 0.5, 0.75], ["Zn", "2b", 0, 0, 0.5]], "relaxed_in": "r²SCAN", "starting_structure": "a calculated one from the Alexandria database"}, "values": {"filled_shells": {"Hf 5d": {"electrons_per_atom": 3.3, "centre_eV": -2.97, "lower_mark_eV": -6.1, "upper_mark_eV": -0.6}, "Rh 4d": {"electrons_per_atom": 8.5, "centre_eV": -3.0, "lower_mark_eV": -4.9, "upper_mark_eV": -1.7}, "Cu 3d": {"electrons_per_atom": 9.7, "centre_eV": -3.8, "lower_mark_eV": -4.6, "upper_mark_eV": -2.6}, "Zn 3d": {"electrons_per_atom": 9.9, "centre_eV": -7.68, "lower_mark_eV": -7.8, "upper_mark_eV": -7.3}}, "states_at_the_fermi_level_per_eV_per_atom": 0.25, "mean_states_per_eV_per_atom_in_ranges_from_the_fermi_level": {"−1.5 to 0 eV": 0.39, "−0.3 to 0 eV": 0.26, "0 to 0.3 eV": 0.6, "0 to 1.5 eV": 0.47}, "shares_at_the_fermi_level_percent": {"Hf 5d": 33, "Rh 4d": 21, "Cu 3d": 11, "Zn 3d": 1, "the rest": 35}, "states_at_the_fermi_level_per_eV_per_atom_of_its_element": {"Hf 5d": 0.33, "Rh 4d": 0.21, "Cu 3d": 0.11, "Zn 3d": 0.007}}, "ground_state": {"method": "r²SCAN", "program": "our DFT code", "energy_above_hull_meV_per_atom": 102, "magnetic_order": "none"}, "notes_on_the_results": {"notes": ["Within 1.5 eV of the Fermi level the density of states, per eV and atom and averaged over about 0.1 eV, is highest (0.85) at +0.25 eV. It stays above half of that from +0.12 to +0.72 eV. Within 1.5 eV of the Fermi level it is lowest (0.19) at +1.05 eV."]}, "run_times": {"this_property": ["Our DFT code, r²SCAN single point with density of states (4 atoms, 10×10×10 k-mesh, 19×19×19 k-mesh for the density of states): 64 s on 4 vCPUs (Intel Xeon)."]}}